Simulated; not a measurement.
{"formula": "CeHICl", "space_group": "P-3m1", "property": "a calculation that gave no result", "of": {"calculation": "an absorption spectrum", "settings": {"gap": "HSE06", "wavelength": 589, "thickness": 500}}, "method": {"name": "an absorption spectrum, for the crystal as relaxed in r²SCAN+rVV10", "program": "dft"}, "notes": ["The remaining notes are on the crystal's structure and ground state.", "r²SCAN leaves the 4f electron of trivalent Ce at the Fermi level, which can make an insulator a metal. A partly filled 4f shell has several states in r²SCAN, and a calculation can end in one that is up to 0.1 eV per atom above the lowest.", "Beside the open 4f shell of trivalent Ce, Eu or Yb, the gap in r²SCAN+rVV10 usually opens at the 4f levels, and was 4 to 8 times too narrow in our tests on five oxides.", "With spin–orbit coupling a gap in r²SCAN+rVV10 is usually too narrow, so it needn't be nearer the real one than the gap without.", "r²SCAN+rVV10 can choose the wrong magnetic order, or give one to a crystal that really has none."], "caution": "The crystal's structure or ground state is in some doubt; see the notes after the results.", "structure": {"cell": {"a": 4.076, "c": 14.132}, "sites": [["Ce", "2c", 0, 0, 0.2208], ["H", "2d", "1/3", "2/3", 0.2251], ["I", "2d", "1/3", "2/3", 0.6224], ["Cl", "2d", "1/3", "2/3", 0.8996]], "relaxed_in": "r²SCAN+rVV10", "starting_structure": "a calculated one from the Open Quantum Materials Database"}, "ground_state": {"method": "r²SCAN+rVV10", "program": "dft", "energy_above_hull_meV_per_atom": 9, "magnetic_order": "ferromagnetic", "kind_of_order_is_decided_in_this_method": false}, "notes_on_the_results": {"notes": ["The electrons settled in another state when the spectrum was calculated.", "The remaining notes are on the crystal's structure and ground state.", "The magnetic order is undecided, since the lowest states are too close to rank with confidence.", "The magnetic order is in doubt, since the runs that ranked the orders may have filled the orbitals differently."]}, "run_times": {"this_calculation": ["r²SCAN+rVV10 single point with independent-particle optics (8 atoms, 225 k-points, 62 empty bands, k·p interpolation between the k-points, spin-polarised): 5.1 min on 4 vCPUs (AMD EPYC)."]}}